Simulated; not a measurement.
{"formula": "YCoIn2", "space_group": "Cmcm", "property": "orbital make-up of the electronic states", "method": {"name": "r²SCAN, with Löwdin's projections of the states", "program": "our DFT code", "known_error": "In our tests on 61 crystals, our DFT code and VASP agreed within 0.05 eV on a centre and 1 point on a share nine times in ten, but another choice of orbitals often changes a share by 10 to 60% of itself, and typically moves a centre by 0.1 eV, or by 0.3 for an early metal's d and 0.7 for a metal's p."}, "notes": ["Our DFT code projects the states on free atoms' orbitals, made orthogonal by Löwdin's method, and our own script averages over energy, so counts and shares are approximate.", "A shell's centre is the mean energy of the middle 80% of its filled states, over all its element's atoms, and its marks are the means around their 10% and 90% points. Its count includes its share of the bonds, so a formally empty shell has one too.", "Energies are from the Fermi level, and states are counted down to −12 eV, or −17 for Y 4d, In 5s and In 5p. A shell may have gaps between its marks, so its centre is a mean and needn't be a level. Weight in a distant band can pull a mark far out, and the centre too.", "Densities of states are of both spins, and are converged to about 5%, except beside narrow peaks and in dips. Those at the Fermi level are averaged over about 0.1 eV, so beside a steep edge they take in its tail.", "The rest of the states lies in shells that aren't named, such as most elements' outer s, or in no orbital, as between the atoms. Most metals' empty p shells aren't projected on, so their neighbours' counts and shares take in part of that weight.", "The d shell of Y is wide enough to take in part of the neighbours' states, so its weight in the filled states and at the Fermi level can be too high.", "These states are calculated without spin–orbit coupling, which would split In 5p.", "The remaining notes are on the crystal's structure and ground state.", "r²SCAN puts the magnetic metals Cr, Fe and Co too low in energy beside many of their compounds, so one that has been made can seem unstable, most of all where that element is among its competing phases.", "r²SCAN can give a metal moments that are too large, or that the real one lacks, and can choose the wrong order."], "values": {"filled_shells": {"Y 4d": {"electrons_per_atom": 2.1, "centre_eV": -2.05, "lower_mark_eV": -5.9, "upper_mark_eV": -0.3}, "Co 3d": {"electrons_per_atom": 7.8, "centre_eV": -2.0, "lower_mark_eV": -3.3, "upper_mark_eV": -0.8}, "In 5s": {"electrons_per_atom": 1.1, "centre_eV": -5.91, "lower_mark_eV": -8.3, "upper_mark_eV": -2.1}, "In 5p": {"electrons_per_atom": 2.3, "centre_eV": -2.76, "lower_mark_eV": -6.6, "upper_mark_eV": -0.5}}, "states_at_the_fermi_level_per_eV_per_atom": 0.62, "mean_states_per_eV_per_atom_in_ranges_from_the_fermi_level": {"−1.5 to 0 eV": 0.93, "−0.3 to 0 eV": 0.67, "0 to 0.3 eV": 0.46, "0 to 1.5 eV": 0.52}, "shares_at_the_fermi_level_percent": {"Y 4d": 32, "Co 3d": 32, "In 5p": 29, "In 5s": 2, "the rest": 6}, "states_at_the_fermi_level_per_eV_per_atom_of_its_element": {"Y 4d": 0.79, "Co 3d": 0.78, "In 5s": 0.026, "In 5p": 0.36}}, "structure": {"cell": {"a": 4.195, "b": 10.739, "c": 7.507}, "sites": [["Y", "4c", 0, 0.0687, 0.25], ["Co", "4c", 0, 0.7834, 0.25], ["In", "8f", 0, 0.3571, 0.0507]], "relaxed_in": "r²SCAN", "starting_structure": "a calculated one from the Alexandria database"}, "ground_state": {"method": "r²SCAN", "program": "our DFT code", "energy_above_hull_meV_per_atom": 110, "magnetic_order": "antiferromagnetic"}, "notes_on_the_results": {"notes": ["Within 1.5 eV of the Fermi level the density of states, per eV and atom and averaged over about 0.1 eV, is highest (1.49) at −1.40 eV. Within 1.5 eV of the Fermi level it is lowest (0.33) at +0.35 eV."]}, "run_times": {"this_property": ["Our DFT code, r²SCAN single point with density of states (16 atoms, 180 k-points, 864-point k-mesh for the density of states, spin-polarised): 71 s on 16 vCPUs (AMD EPYC)."]}}